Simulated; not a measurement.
{"material": "amorphous SiO₂/largely crystalline HfO₂ with an oxide layer of 75% Ra and 25% Y", "family": "dipole layers between amorphous silica and largely crystalline hafnia", "design": {"dopant": "Ra", "codopant": "Y", "share": 25}, "added_cations_1e14_per_cm2": {"Ra": 5.44, "Y": 1.81}, "method": "Learned potentials made this structure. NEP89 quenched the two films, and PET-MAD relaxed them, and then, with every mass set to 25 u, melted the middle of the stack at 5000 K, held it at 3200 K for 4.5 ps, cooled it to 1400 K in 9 ps and then to 100 K, and relaxed it. r²SCAN at 500 eV (PAW, Γ point, dipole correction) then relaxed it for up to 12 steps, towards 0.12 eV/Å. Atoms tagged 0 stayed where the potentials put them, and those tagged 2 moved as one body. The undoped stacks' and crystalline oxides' values were calculated beforehand in the DFT code, with the same PAW files. A threshold shift is the vacuum step of a blank, which is the same stack with a layer of HfO₂, less this stack's.", "check_against_measurements": "This method missed its check: for six elements, differences between mean shifts were 0.32 V off, where 0.25 was allowed and predicting no change gives 0.44. That supports a large change's direction, and not its size. The other quantities are unchecked. No measured shift was compared for Ra. Measured with Y alone, in other stacks: −0.14 V for 0.1 nm of its oxide, and −0.22 V for 0.7 nm (Zheng et al., IEEE Transactions on Electron Devices, 2022).", "limits": "There is no silicon channel, gate metal or fixed charge, and the layer was put at the interface by hand. The potentials have no explicit long-range electrostatics. PET-MAD's energies favour large dipoles more than r²SCAN's do, so it probably exaggerates differences between layers. The slab's free faces can set its gap. The melt's height is fixed by an assumed volume for each oxide, which the added thickness mostly repeats.", "note": "This is one small glass. Its step scatters from glass to glass by 0.6 to 1.2 V, depending on the layer, so only the mean of many is a prediction. A state's shares are as the DFT code divides it among the atoms, and another division would give other shares.", "zero_of_the_shifts": "The blank only adds HfO₂ to HfO₂, which should shift nothing, yet its vacuum step lies 0.26 ± 0.05 V from that of the stack with no layer, for an unknown cause. So the zero of these shifts is unsure by about that much, and those from the blank were mostly more negative than the measured ones.", "threshold_shift_of_all_cells_V": {"mean": -0.952, "standard_error": 0.089, "cells": 128, "mean_from_the_stack_with_no_layer": -0.687}, "r2SCAN": {"vacuum_step_hafnia_less_silica_eV": -0.18, "slab_gap_eV": 3.753, "highest_filled_state_shares": {"O": 0.9, "Si": 0.0, "Hf": 0.02, "Ra": 0.02, "Y": 0.05}, "lowest_empty_state_shares": {"O": 0.48, "Si": 0.03, "Hf": 0.41, "Ra": 0.08, "Y": 0.0}, "threshold_shift_V": -1.447, "largest_force_left_eV_per_angstrom": 0.465, "dopants": {"Ra": {"effective_coordination_number": 6.14, "oxygen_bond_angstrom": 2.832, "share_of_its_oxygens_on_Si": 0.35, "share_of_its_oxygens_on_Hf": 0.71}, "Y": {"effective_coordination_number": 5.42, "oxygen_bond_angstrom": 2.244, "share_of_its_oxygens_on_Si": 0.55, "share_of_its_oxygens_on_Hf": 0.36}}, "Si_O_Si_bridges": 44, "oxygens_on_one_Si": 8, "O_O_bonds": 0}, "structure_from_the_learned_potentials": {"cell_angstrom": [10.5, 10.5, 30.0], "elements": "O O O Si O Si Si Si O O O O O O Si O Si Si O O O O O O Si O Si O O Si Si Si O Si O O O Si Si O O O O O O O O Si O O O Si O Si O O O O O O Si O Si O Si O Si O Si O Si O O O O O O O Hf O O O O O O Hf Hf Hf O Hf O Hf O O Hf O O O O O O O O O O Hf O O Hf O O O O Hf O Hf Hf O O O O Hf O Hf O O Hf O O O Hf Hf O O Hf Hf Hf Hf O Hf Hf O O Hf O Ra O Ra O O O O Ra Ra Y Ra O Y O O Ra", "tags": "10100011111111100111100011000101010111110011101110101110000000100111000011211211212212221111122212121121122211221111222221211221111121222221222111111111111111111", "positions_angstrom": [[6.339, 4.433, 12.448], [4.009, 0.845, 6.01], [10.467, 0.962, 12.852], [4.506, 9.771, 6.125], [3.148, 3.468, 6.477], [2.521, 4.906, 7.074], [2.1, 4.02, 11.49], [9.078, 1.625, 12.19], [7.092, 6.734, 13.756], [2.115, 6.896, 12.67], [7.394, 8.475, 12.082], [7.3, 3.513, 10.02], [3.129, 4.501, 12.694], [8.139, 0.444, 11.561], [8.403, 7.344, 12.846], [4.399, 2.02, 8.37], [7.486, 9.611, 6.316], [3.945, 2.124, 9.944], [3.519, 0.678, 10.507], [5.116, 0.279, 12.694], [6.229, 4.663, 15.084], [7.993, 0.663, 6.175], [10.472, 0.589, 6.56], [8.596, 8.468, 5.902], [6.087, 5.459, 13.683], [5.268, 5.188, 10.194], [9.773, 7.464, 6.458], [3.448, 8.718, 5.414], [9.188, 4.302, 8.587], [3.626, 0.172, 12.046], [3.411, 1.947, 7.072], [8.748, 3.017, 9.489], [0.634, 7.739, 5.568], [1.247, 1.846, 13.364], [2.069, 1.305, 7.731], [3.287, 9.122, 12.152], [3.336, 7.024, 10.271], [7.697, 9.566, 10.881], [3.066, 5.902, 13.555], [9.482, 2.562, 10.878], [2.666, 6.396, 6.366], [0.243, 10.16, 8.955], [8.874, 8.837, 10.083], [2.709, 3.136, 10.299], [5.647, 9.243, 18.745], [9.349, 5.873, 6.385], [6.244, 9.694, 10.121], [1.887, 6.873, 11.025], [0.828, 7.914, 10.413], [8.902, 1.745, 8.453], [2.638, 1.083, 13.019], [9.834, 4.478, 7.099], [1.061, 3.182, 12.414], [6.054, 3.974, 10.894], [1.397, 5.318, 10.832], [1.863, 9.152, 7.254], [10.144, 7.732, 8.035], [6.03, 9.548, 5.543], [9.42, 3.087, 6.294], [0.948, 4.583, 7.248], [9.185, 1.55, 6.853], [3.348, 5.159, 8.431], [4.394, 6.224, 9.331], [7.209, 9.273, 7.879], [2.166, 7.961, 6.14], [5.118, 2.659, 10.936], [10.304, 8.642, 9.367], [1.274, 2.289, 14.907], [1.078, 0.036, 7.615], [4.611, 9.432, 7.723], [5.838, 8.989, 8.677], [5.655, 7.423, 9.066], [5.799, 4.381, 20.913], [10.179, 9.089, 16.878], [1.621, 4.255, 24.534], [4.562, 8.874, 14.892], [1.022, 6.043, 18.665], [4.06, 0.746, 24.584], [3.931, 8.042, 19.466], [0.49, 4.264, 20.928], [1.656, 2.508, 22.577], [0.951, 4.5, 16.621], [1.62, 0.755, 24.53], [6.873, 7.75, 24.535], [3.558, 5.927, 19.123], [5.498, 4.249, 23.061], [0.25, 4.252, 23.058], [8.166, 5.998, 24.158], [7.158, 9.91, 15.955], [1.866, 2.65, 17.108], [4.588, 0.386, 16.929], [7.07, 6.058, 20.426], [8.137, 7.75, 20.355], [4.063, 4.248, 24.585], [5.498, 0.747, 23.062], [9.311, 0.751, 24.586], [2.313, 7.654, 20.601], [1.658, 9.5, 22.576], [0.392, 1.005, 20.899], [9.314, 4.25, 24.584], [0.448, 2.977, 18.615], [9.308, 8.089, 13.938], [9.629, 2.503, 22.768], [8.36, 2.388, 13.404], [8.358, 3.705, 17.18], [8.164, 9.498, 24.16], [9.634, 9.503, 22.771], [4.381, 2.498, 22.771], [6.978, 9.399, 20.36], [5.666, 0.54, 20.773], [6.908, 6.001, 22.575], [9.632, 6.0, 22.765], [3.149, 9.872, 19.405], [7.068, 5.312, 16.896], [3.494, 7.779, 17.389], [2.564, 5.844, 17.184], [8.163, 2.5, 24.161], [4.383, 9.497, 22.768], [6.909, 9.494, 22.577], [6.873, 4.252, 24.531], [1.622, 7.749, 24.528], [4.571, 4.008, 19.276], [1.659, 5.997, 22.572], [5.475, 9.023, 16.613], [9.074, 6.138, 12.125], [4.383, 5.998, 22.768], [0.247, 0.754, 23.061], [8.275, 10.486, 19.393], [8.967, 6.099, 16.787], [3.07, 4.007, 20.694], [4.577, 0.715, 18.93], [1.521, 2.551, 20.44], [9.314, 7.748, 24.581], [6.112, 5.392, 18.618], [0.25, 7.749, 23.056], [5.501, 7.747, 23.061], [2.914, 5.997, 24.157], [2.913, 2.5, 24.16], [4.063, 7.747, 24.585], [1.982, 5.704, 20.503], [2.914, 9.496, 24.159], [6.906, 2.498, 22.578], [6.87, 0.749, 24.531], [9.922, 4.792, 18.113], [5.682, 2.461, 18.693], [9.872, 4.618, 14.138], [3.519, 4.094, 17.274], [9.106, 1.022, 16.982], [1.28, 0.822, 17.152], [8.631, 5.078, 19.633], [4.676, 6.292, 13.452], [3.004, 2.151, 18.974], [7.951, 2.439, 20.265], [5.849, 1.76, 14.655], [5.207, 8.546, 12.949], [0.459, 9.307, 19.424], [5.52, 7.639, 20.811], [8.578, 8.145, 15.955], [2.613, 6.006, 15.08], [6.572, 7.26, 16.603], [1.955, 9.458, 15.456]]}, "structure_after_r2SCAN": {"cell_angstrom": [10.5, 10.5, 30.0], "elements": "O O O Si O Si Si Si O O O O O O Si O Si Si O O O O O O Si O Si O O Si Si Si O Si O O O Si Si O O O O O O O O Si O O O Si O Si O O O O O O Si O Si O Si O Si O Si O Si O O O O O O O Hf O O O O O O Hf Hf Hf O Hf O Hf O O Hf O O O O O O O O O O Hf O O Hf O O O O Hf O Hf Hf O O O O Hf O Hf O O Hf O O O Hf Hf O O Hf Hf Hf Hf O Hf Hf O O Hf O Ra O Ra O O O O Ra Ra Y Ra O Y O O Ra", "tags": "10100011111111100111100011000101010111110011101110101110000000100111000011211211212212221111122212121121122211221111222221211221111121222221222111111111111111111", "positions_angstrom": [[6.325, 4.329, 12.318], [4.009, 0.845, 6.01], [10.365, 0.968, 12.792], [4.506, 9.771, 6.125], [3.148, 3.468, 6.477], [2.521, 4.906, 7.074], [1.984, 4.014, 11.234], [8.894, 1.564, 12.243], [6.988, 6.496, 13.646], [1.964, 6.846, 12.519], [7.219, 8.347, 11.988], [7.095, 3.475, 9.736], [3.006, 4.461, 12.438], [8.05, 0.317, 11.654], [8.218, 7.163, 12.628], [4.399, 2.02, 8.37], [7.486, 9.611, 6.316], [3.876, 2.079, 9.902], [3.478, 0.6, 10.364], [4.956, 0.26, 12.681], [5.737, 4.467, 14.888], [7.993, 0.663, 6.175], [10.472, 0.589, 6.56], [8.596, 8.468, 5.902], [5.877, 5.307, 13.524], [5.193, 5.205, 10.197], [9.773, 7.464, 6.458], [3.448, 8.718, 5.414], [9.188, 4.302, 8.587], [3.55, 0.052, 11.892], [3.411, 1.947, 7.072], [8.633, 3.024, 9.462], [0.634, 7.739, 5.568], [1.197, 1.874, 13.095], [2.069, 1.305, 7.731], [3.272, 9.005, 11.97], [3.257, 7.079, 10.123], [7.599, 9.504, 10.891], [2.913, 5.827, 13.367], [9.153, 2.563, 10.934], [2.666, 6.396, 6.366], [0.243, 10.16, 8.955], [8.807, 8.853, 10.062], [2.614, 3.087, 10.088], [4.748, 8.86, 18.412], [9.349, 5.873, 6.385], [6.203, 9.741, 10.079], [1.831, 6.882, 10.887], [0.758, 7.961, 10.396], [8.902, 1.745, 8.453], [2.497, 0.984, 12.764], [9.834, 4.478, 7.099], [0.924, 3.126, 12.063], [5.965, 3.927, 10.786], [1.34, 5.34, 10.574], [1.863, 9.152, 7.254], [10.144, 7.732, 8.035], [6.03, 9.548, 5.543], [9.42, 3.087, 6.294], [0.948, 4.583, 7.248], [9.185, 1.55, 6.853], [3.348, 5.159, 8.431], [4.376, 6.251, 9.313], [7.209, 9.273, 7.879], [2.166, 7.961, 6.14], [5.001, 2.641, 10.909], [10.238, 8.664, 9.363], [1.452, 2.512, 14.534], [1.078, 0.036, 7.615], [4.611, 9.432, 7.723], [5.838, 8.989, 8.677], [5.655, 7.423, 9.066], [4.979, 3.987, 20.508], [9.342, 8.841, 16.513], [0.741, 3.857, 24.091], [3.627, 8.292, 14.653], [0.22, 5.721, 18.282], [3.18, 0.348, 24.141], [3.0, 7.73, 19.153], [-0.427, 3.868, 20.408], [0.776, 2.11, 22.134], [0.284, 4.201, 16.274], [0.74, 0.357, 24.087], [5.993, 7.351, 24.092], [2.728, 5.572, 18.807], [4.618, 3.851, 22.618], [-0.63, 3.853, 22.616], [7.286, 5.6, 23.716], [6.139, 9.261, 15.158], [1.191, 2.334, 16.66], [3.863, -0.016, 16.566], [6.141, 5.732, 20.005], [7.27, 7.401, 20.005], [3.183, 3.85, 24.142], [4.617, 0.349, 22.619], [8.431, 0.352, 24.143], [1.378, 7.275, 20.237], [0.778, 9.101, 22.133], [-0.508, 0.63, 20.468], [8.434, 3.852, 24.141], [-0.342, 2.527, 18.133], [9.145, 7.8, 13.78], [8.749, 2.104, 22.326], [8.222, 2.237, 13.516], [7.644, 3.269, 16.873], [7.284, 9.099, 23.717], [8.754, 9.105, 22.328], [3.501, 2.099, 22.328], [6.121, 9.046, 19.94], [4.808, 0.176, 20.384], [6.028, 5.602, 22.132], [8.752, 5.602, 22.322], [2.254, 9.559, 19.066], [6.477, 4.973, 16.76], [2.714, 7.443, 17.1], [1.888, 5.515, 16.854], [7.283, 2.102, 23.718], [3.503, 9.098, 22.325], [6.029, 9.096, 22.134], [5.992, 3.854, 24.088], [0.742, 7.35, 24.085], [3.754, 3.634, 18.899], [0.779, 5.598, 22.129], [4.588, 8.542, 16.3], [8.825, 6.044, 11.747], [3.503, 5.599, 22.325], [-0.633, 0.355, 22.618], [7.365, 10.108, 18.928], [8.363, 5.702, 16.379], [2.185, 3.58, 20.257], [3.74, 0.328, 18.557], [0.647, 2.128, 19.963], [8.434, 7.35, 24.138], [5.166, 5.066, 18.252], [-0.63, 7.351, 22.613], [4.621, 7.349, 22.618], [2.034, 5.599, 23.714], [2.033, 2.101, 23.717], [3.183, 7.349, 24.142], [1.124, 5.317, 20.092], [2.034, 9.098, 23.716], [6.026, 2.1, 22.135], [5.99, 0.35, 24.088], [9.233, 4.372, 17.76], [4.825, 2.086, 18.27], [9.635, 4.545, 13.847], [2.861, 3.771, 16.906], [8.369, 0.785, 16.125], [0.452, 0.658, 16.148], [7.669, 4.89, 18.969], [4.527, 6.206, 13.252], [2.152, 1.73, 18.504], [7.17, 2.079, 19.781], [4.713, 1.805, 14.834], [5.131, 8.615, 13.171], [-0.609, 8.862, 19.062], [4.637, 7.248, 20.42], [7.859, 7.744, 15.646], [2.247, 5.693, 14.808], [5.912, 6.929, 16.463], [1.011, 8.966, 14.714]]}, "run_times": ["melt and quench of 2 cells with the learned potential PET-MAD, 64 runs (161 atoms): 4,298 to 8,013 s each on 4 vCPUs (AMD EPYC).", "r²SCAN relaxation, 128 runs (161 atoms): 317 to 2,439 s each on 16 vCPUs (AMD EPYC, Intel Xeon).", "HSE06 single point, 4 runs (161 atoms): 705 to 939 s each on 16 vCPUs (AMD EPYC, Intel Xeon)."]}